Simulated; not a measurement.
{"formula": "NbO2", "space_group": "I4_1/a", "property": "relaxed structure and formation energy", "method": {"name": "r²SCAN", "program": "dft", "known_error": "On oxides and halides in our tests, it missed measured formation enthalpies by 0.07 eV per atom and volumes by 1% on average. Its competing phases and elements may have used one too. Put on one zero, their energies agreed within 0.13 meV per atom in nine of ten, but about one magnetic run in fifty ended in another state."}, "notes": ["A learned potential took the relaxation's first steps, and DFT finished it. No distortion of lower symmetry was looked for, except any that an order of spins or orbitals brings, so the crystal may be unstable against one.", "The hull is built from a list of measured and predicted phases of these elements, in the same method. Most of those were relaxed by a learned potential and then loosely by DFT, which in a few left the potential's cell as it was.", "In our tests the cohesive energies of 22 transition metals missed by 0.4 eV per atom on average, and a compound carries its elements' errors in proportion.", "A label such as Nb1 counts that element's sites, in the structure's order.", "The formation energy is relative to bcc Nb and O₂ molecules."], "values": {"formation_energy_eV_per_atom": -2.789, "energy_above_hull_meV_per_atom": 0, "cohesive_energy_eV_per_atom": 6.83, "band_gap_eV": 0.71, "gap_is_direct": false, "least_direct_gap_eV": 0.79, "density_g_per_cm3": 5.88, "volume_Å3_per_atom": 11.76, "magnetic_order": "none", "dimensions_of_bonding": 3, "is_polar": false, "nearest_neighbours_Å": {"Nb–O": 1.92}, "neighbours": {"Nb1": "6 O at 1.93 to 2.16 Å and 1 Nb at 2.68 Å [NbO₆ octahedron, uneven bonds, angles 80 to 100°]", "Nb2": "6 O at 1.92 to 2.18 Å and 1 Nb at 2.68 Å [NbO₆ octahedron, uneven bonds, angles 78 to 98°]", "O1": "3 Nb (1 at 2.01, 1 at 2.04 and 1 at 2.08 Å)", "O2": "3 Nb (1 at 1.93, 1 at 2.14 and 1 at 2.18 Å)", "O3": "3 Nb (1 at 2.01, 1 at 2.05 and 1 at 2.06 Å)", "O4": "3 Nb (1 at 1.92, 1 at 2.16 and 1 at 2.18 Å)"}, "lowest_mixture_of_other_formulas": [{"formula": "Nb12O29", "space_group": "C2/m", "share_of_atoms": 0.621, "formation_energy_eV_per_atom": -2.881, "structure_is_from": "the Materials Project"}, {"formula": "Nb2O3", "space_group": "R-3", "share_of_atoms": 0.379, "formation_energy_eV_per_atom": -2.586, "structure_is_by_analogy": true}], "energy_above_that_mixture_meV_per_atom": -20}, "measured": ["Measured at an unlisted temperature: a = 13.700 Å and c = 5.987 Å (Arkiv foer Kemi 19, 435, 1962; COD 1538349). The relaxed volume is 0.5% larger. In the measured cell, the relaxed fractional coordinates put every atom within 0.11 Å of its measured place.", "The calculation began from the structure of COD 2106754 (Cheetham and Rao, Acta Crystallographica B 32, 1579, 1976).", "The measured enthalpy of formation is −2.75 eV per atom, at 298 K, taken here to be of the form with space group I4_1/a (quoted by Stevanović et al., Physical Review B, 2012).", "The measured band gap is 0.85 eV, an indirect gap, at 4 K, by optical absorption, on a film, taken here to be of the form with space group I4_1/a (Stoever et al., Applied Physics Letters, 2020).", "The measured Debye temperature is 591 K, from room-temperature elastic constants, on a single crystal (Boyle et al., Physical Review B, 1976).", "The measured heat capacity is 19.17 J/(K·mol of atoms), at 298 K (quoted by the CRC Handbook of Chemistry and Physics, 2000).", "The measured standard entropy is 18.17 J/(K·mol of atoms), at 298 K (quoted by the CRC Handbook of Chemistry and Physics, 2000).", "A measured enthalpy of formation is usually for about 298 K, and from the elements in their standard states. It includes zero-point motion and the heat that the compound and its elements take up from 0 K, which a calculated formation energy leaves out.", "A measured gap includes the effects of vibrations and of spin–orbit coupling, which usually narrow it, and an optical one is lower again by the exciton's binding. Where the gap is indirect, a value that isn't said to be direct or indirect may be the lowest direct gap.", "Measured: band gap 0.88 eV.", "Measured: cohesive energy 6.9272 eV per atom (tetragonal, 0 K).", "Measured: density 5.9 g/cm³ (single crystal, 293 K).", "Measured: density 5.9 g/cm³ (X-ray).", "Measured: density 5.9 g/cm³ (tetragonal, theoretical density).", "Measured: formation enthalpy -799.3 kJ/mol, or -2.761 eV/atom (298 K).", "Measured: formation enthalpy -387.8 kcal/mol for Nb2O4 (298 K).", "Measured: formation enthalpy -796 kJ/mol (298 K, thermochemical tables).", "Measured: volume 11.59 Å³/atom (diffraction).", "Measured: volume 11.69 Å³/atom (diffraction)."], "structure": {"origin_choice": 2, "cell": {"a": 13.728, "c": 5.99}, "sites": [["Nb", "16f", 0.114, 0.1245, 0.4736], ["Nb", "16f", 0.1251, 0.3845, 0.2205], ["O", "16f", 0.0127, 0.3743, 0.9899], ["O", "16f", 0.0258, 0.3757, 0.5031], ["O", "16f", 0.125, 0.0129, 0.2573], ["O", "16f", 0.125, 0.0239, 0.7486]], "relaxed_in": "r²SCAN", "before_relaxation": {"source": "a measured one from the Crystallography Open Database", "space_group": "I4_1/a", "origin_choice": 2, "cell": {"a": 13.696, "c": 5.981}, "sites": [["Nb", "16f", 0.116, 0.123, 0.488], ["Nb", "16f", 0.126, 0.383, 0.219], ["O", "16f", 0.013, 0.367, 0.995], ["O", "16f", 0.024, 0.374, 0.485], ["O", "16f", 0.124, 0.015, 0.259], ["O", "16f", 0.131, 0.024, 0.737]]}}, "notes_on_the_results": {"notes": ["Through its 6 O, each Nb shares edges with 2 Nb, and corners with 8 Nb (Nb–O–Nb 124 to 147°).", "Another structure of this formula, one built by analogy with a form of VO₂, in space group P2_1/c, lies 3 meV per atom below the crystal, which counts as a tie, and has nearly the same volume.", "The relaxed crystal is itself among the listed phases, one from the Materials Project, and the Materials Project or the COD lists a sample in its space group.", "No lower state came from starting with parallel or opposed spins.", "The band gap is indirect, from a point near k = (0, 0, 0.52) to Γ. The least direct gap lies at Γ. Here k is in the reciprocal axes of the conventional cell.", "At its size, the gap in r²SCAN is typically 20 to 40% too narrow, by our tests, and can be under half the real one."]}, "run_times": {"relaxation_and_ground_state": ["The learned potential PET-MAD, first guess at the structure, which DFT may not use (48 atoms): 14 s on 4 vCPUs (Intel Xeon).", "r²SCAN single point, 5 runs (48 atoms): from 18 s (24 k-points, light settings) to 62 s (24 k-points, spin-polarised) on 4 vCPUs, summing to 3.1 min.", "r²SCAN relaxation (48 atoms, 45 k-points, 7 steps): 62 s on 4 vCPUs (Intel Xeon 6975P-C).", "r²SCAN single point with band energies, 2 runs (48 atoms, 48 k-points): 9 s (bands at 9 k-points) and 15 s (bands at 35 k-points) on 16 vCPUs (AMD EPYC).", "Together these used 24 vCPU-minutes."]}}